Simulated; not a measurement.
{"formula": "PrB6", "space_group": "Pm-3m", "property": "relaxed structure and ground state", "method": {"name": "rev-vdW-DF2", "program": "VASP 6.6.1", "in_general": "The crystal is relaxed with density functional theory in VASP, a plane-wave PAW code, using rev-vdW-DF2, a nonlocal van der Waals functional, with spin. DFT starts from a learned potential's guess (PET-MAD or PET-OMat) where that lies near the starting structure, and from the starting structure too where the guess goes far. A few collinear magnetic orders are tried wherever a moment survives, and the relaxation keeps the starting symmetry unless such an order lowers it. All this is at 0 K, for perfectly ordered crystals, without zero-point energy, spin–orbit coupling or a Hubbard U. VASP gives the energies, forces and stresses, and our own optimiser moves the atoms and the cell, with the stress corrected for the finite cutoff.", "caveats": ["Holding 4f in the core can leave false steps in formation energy against La and Lu, which keep it in the valence. We haven't measured them in rev-vdW-DF2. A frozen 4f shell overstates the lanthanides' contraction. In our r²SCAN tests against measured cells, insulators' volumes were typically 2% too large with Pr or Nd and 1 to 2% too small with Dy to Tm, against 0.5% too large with Y, La or Lu.", "Our PAW files hold the 4f electrons of Pr in the core, as those of a trivalent ion, so its 4f moments and levels are left out unless a method treats that shell by name."]}, "notes": ["Pr is calculated as trivalent, with its 4f electrons held in the core, so their moment and levels are left out.", "Holding 4f in the core can leave false steps in formation energy against La and Lu, which keep it in the valence. We haven't measured them in rev-vdW-DF2. A frozen 4f shell overstates the lanthanides' contraction. In our r²SCAN tests against measured cells, insulators' volumes were typically 2% too large with Pr or Nd and 1 to 2% too small with Dy to Tm, against 0.5% too large with Y, La or Lu."], "values": {"volume_Å3_per_atom": 10.09, "density_g_per_cm3": 4.84, "formation_energy_eV_per_atom": -0.495, "band_gap_eV": 0.0, "magnetic_order_without_4f_moments": "none"}, "structure": {"cell": {"a": 4.134}, "sites": [["Pr", "1a", 0, 0, 0], ["B", "6f", 0.1995, 0.5, 0.5]], "relaxed_in": "rev-vdW-DF2", "starting_structure": "a measured one from the Crystallography Open Database", "before_relaxation": {"space_group": "Pm-3m", "cell": {"a": 4.121}, "sites": [["Pr", "1a", 0, 0, 0], ["B", "6f", 0.207, 0.5, 0.5]]}}, "measured": ["Measured at an unlisted temperature: a = 4.121 Å (Wyckoff, The Structure of Crystals, supplement to the second edition, 1935; COD 5910067). Cells that old were often given in kX units, and so may be 0.2% too short. The relaxed volume is 0.9% larger. In the measured cell, the relaxed fractional coordinates put every atom within 0.04 Å of its measured place."], "notes_on_the_results": {"notes": ["Relaxed PrB₆: space group Pm-3m, 7 atoms in the primitive cell, 10.09 Å³ per atom, 4.84 g/cm³", "Neighbours: Pr has 24 B at 3.04 Å. B has 5 B (1 at 1.65 and 4 at 1.76 Å) and 4 Pr at 3.04 Å.", "Formation energy: −0.495 eV per atom, from double hcp Pr (space group P6_3/mmc) and α-rhombohedral B (space group R-3m).", "Magnetism: no moments survive from a start with parallel spins. Pr's 4f moment is left out, since its 4f electrons are held in the core.", "Band gap (rev-vdW-DF2): none, so it is a metal. The density of states at the Fermi level, averaged over about 0.1 eV, is 0.11 per eV per atom."]}, "run_times": {"this_calculation": ["VASP, rev-vdW-DF2 single point, 2 runs (7 atoms): 15 s (5×5×5 k-mesh, spin-polarised, light settings) and 16 s (686 k-points) on 16 vCPUs (AMD EPYC).", "The learned potential PET-OMat, finite-difference Hessian to precondition DFT's relaxation (7 atoms): 12 s on 4 vCPUs (AMD EPYC).", "VASP, rev-vdW-DF2 relaxation (7 atoms, 7×7×7 k-mesh, 3 steps): 34 s on 16 vCPUs (Intel Xeon).", "VASP, rev-vdW-DF2 single point with band energies (7 atoms, 686 k-points, bands at 78 k-points): 28 s on 16 vCPUs (Intel Xeon).", "Together these used 26 vCPU-minutes."]}}